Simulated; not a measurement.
{"formula": "Sr5AgO6", "space_group": "C2/m", "property": "relaxed structure and formation energy", "method": {"name": "r²SCAN", "program": "dft", "known_error": "On oxides and halides in our tests, it missed measured formation enthalpies by 0.07 eV per atom and volumes by 1% on average. Its competing phases and elements may have used any of our builds. Put on one zero, their energies agreed within 0.13 meV per atom in nine of ten, but about one magnetic run in fifty ended in another state."}, "notes": ["The hull is built from a list of measured and predicted phases of these elements, in the same method. Most of those were relaxed by a learned potential and then loosely by DFT, which in a few left the potential's cell as it was.", "In our tests the cohesive energies of 22 transition metals missed by 0.4 eV per atom on average, and a compound carries its elements' errors in proportion.", "A label such as Sr1 counts that element's sites, in the structure's order.", "The formation energy is relative to fcc Ag, fcc Sr (ferromagnetic in r²SCAN, unlike the real metal; the moments lower that metal by about 8 meV per Sr atom) and O₂ molecules.", "Our list of phases has no other structure of this formula, so none was compared.", "Its gap is called direct or indirect in the zone of the magnetic cell, which is twice as large as the crystal's primitive cell and folds its bands.", "r²SCAN can choose the wrong magnetic order, or give one to a crystal that really has none."], "caution": "Some of these results are doubtful; see the notes after them.", "values": {"formation_energy_eV_per_atom": -2.465, "energy_above_hull_meV_per_atom": 78, "cohesive_energy_eV_per_atom": 4.87, "band_gap_eV": 0.6, "gap_is_direct": false, "least_direct_gap_eV": 0.62, "density_g_per_cm3": 5.38, "volume_Å3_per_atom": 16.51, "magnetic_order": "antiferromagnetic", "kind_of_order_is_decided_in_this_method": false, "net_moment_μB_per_formula_unit": 0.0, "dimensions_of_bonding": 3, "is_polar": false, "nearest_neighbours_Å": {"Ag–O": 2.41, "Sr–O": 2.45}, "neighbours": {"Ag": "6 O (4 at 2.41 and 2 at 2.82 Å) [AgO₆ octahedron, uneven bonds]", "Sr1": "6 O (2 at 2.46 and 4 at 2.53 Å) [SrO₆ octahedron, angles 86 to 94°]", "Sr2": "6 O (2 at 2.50, 2 at 2.51 and 2 at 2.66 Å) [SrO₆ octahedron, angles 85 to 93°]", "Sr3": "6 O (2 at 2.45, 2 at 2.62 and 2 at 2.63 Å) [SrO₆ octahedron, angles 87 to 93°]", "O1": "5 Sr (2 at 2.45, 1 at 2.46 and 2 at 2.51 Å) and 1 Ag at 2.82 Å", "O2": "1 Ag at 2.41 Å and 5 Sr at 2.50 to 2.66 Å"}, "shortest_distances_of_other_pairs_Å": {"Sr–Sr": 3.43, "Ag–Sr": 3.54}, "lowest_mixture_of_other_formulas": [{"formula": "SrO", "space_group": "Fm-3m", "share_of_atoms": 0.5, "formation_energy_eV_per_atom": -2.976, "structure_is_from": "the Materials Project"}, {"formula": "Sr2AgO3", "space_group": "Immm", "share_of_atoms": 0.5, "formation_energy_eV_per_atom": -2.111, "structure_is_by_analogy": true}], "energy_above_that_mixture_meV_per_atom": 78}, "structure": {"cell": {"a": 6.353, "b": 10.61, "c": 6.352, "beta": 112.22}, "sites": [["Ag", "2a", 0, 0, 0], ["Sr", "2d", 0, 0.5, 0.5], ["Sr", "4g", 0, 0.3361, 0], ["Sr", "4h", 0, 0.1616, 0.5], ["O", "4i", 0.2633, 0, 0.7289], ["O", "8j", 0.2371, 0.1623, 0.2406]], "relaxed_in": "r²SCAN", "before_relaxation": {"source": "a calculated one from the Alexandria database", "space_group": "C2/m", "cell": {"a": 6.405, "b": 10.757, "c": 6.399, "beta": 111.87}, "sites": [["Ag", "2a", 0, 0, 0], ["Sr", "2d", 0, 0.5, 0.5], ["Sr", "4g", 0, 0.3354, 0], ["Sr", "4h", 0, 0.1612, 0.5], ["O", "4i", 0.2633, 0, 0.7306], ["O", "8j", 0.2422, 0.1651, 0.2449]]}}, "notes_on_the_results": {"notes": ["DFT reaches this structure both by itself and after a learned potential has taken the relaxation's first steps. No distortion of lower symmetry was looked for, except any that an order of spins or orbitals brings, so the crystal may be unstable against one.", "The lowest orders that were compared lie within 1 meV per magnetic atom of each other, so in this method the crystal would order only below about 10 K, if at all, unless other pairs of spins couple more strongly.", "Through its 6 O, Ag shares edges with 12 Sr, and corners with 6 Sr. Through their 6 O, Sr1 and Sr3 each share edges with 2 Ag and 10 Sr, and corners with 2 Ag and 4 Sr (Sr–O–Sr 172 to 177°). Through its 6 O, Sr2 shares edges with 3 Ag and 9 Sr, and corners with 6 Sr (Sr–O–Sr 172 to 177°).", "The magnetic order is undecided, since the lowest states are too close to rank with confidence.", "The gap depends on the order: in r²SCAN and on the same k-points, another state, with a net moment of 1.0 μB per formula unit, has a gap that is 0.14 eV narrower.", "Without a U, the gap in r²SCAN of a compound with moments on an open d shell can be several times too narrow."]}, "run_times": {"relaxation_and_ground_state": ["The learned potential PET-MAD, first guess at the structure, which DFT may not use (12 atoms): 13 s on 4 vCPUs (Intel Xeon).", "r²SCAN single point, 7 runs (12 atoms): from 12 s (100 k-points, light settings) to 22 s (96 k-points, spin-polarised, light settings) on 4 vCPUs (AMD EPYC), summing to 2.0 min.", "r²SCAN single point, 9 runs (spin-polarised): from 7 s (24 atoms, 48 k-points, light settings) to 16 s (24 atoms, 108 k-points) on 16 vCPUs (AMD EPYC), summing to 1.8 min.", "r²SCAN relaxation, 2 runs (12 atoms, spin-polarised): 10 s (60 k-points, 5 steps) and 28 s (6×6×6 k-mesh, 8 steps) on 16 vCPUs (AMD EPYC).", "r²SCAN single point with band energies, 3 runs (24 atoms, 108 k-points, spin-polarised): from 26 s (bands at 47 k-points) to 44 s (bands at 120 k-points) on 16 vCPUs (AMD EPYC), summing to 99 s.", "Together these used 74 vCPU-minutes."]}}